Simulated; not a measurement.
{"formula": "BiIn4SnS8", "space_group": "R3m", "property": "relaxed structure and formation energy", "method": {"name": "r²SCAN+rVV10", "program": "dft"}, "notes": ["A learned potential took the relaxation's first steps, and DFT finished it. No distortion of lower symmetry was looked for, except any that an order of spins or orbitals brings, so the crystal may be unstable against one.", "The values with spin–orbit coupling rest on a further run, with no atom moved. All the others leave it out. In our tests on four compounds of Pb, formation energies lay 0.12 eV per atom below measured enthalpies on average without the coupling, and 0.03 below with it.", "The hull is built from a list of measured and predicted phases of these elements, in the same method. Most of those were relaxed by a learned potential and then loosely by DFT, which in a few left the potential's cell as it was.", "Without spin–orbit coupling, which lowers free atoms of Tl, Pb, Bi and Po, the cohesive energy is too high.", "The states at the Fermi level are averaged over about 0.1 eV.", "A label such as In1 counts that element's sites, in the structure's order.", "Our list of phases has no other structure of this formula, so none was compared."], "caution": "Some of these results are doubtful; see the notes after them.", "values": {"formation_energy_eV_per_atom": -0.573, "energy_above_hull_meV_per_atom": 109, "cohesive_energy_eV_per_atom": 3.52, "band_gap_eV": 0.0, "states_at_fermi_level_per_eV_per_atom": 0.17, "unenhanced_sommerfeld_coefficient_mJ_per_K2_per_mol_of_atoms": 0.39, "density_g_per_cm3": 4.86, "volume_Å3_per_atom": 25.49, "magnetic_order": "none", "formation_energy_with_spin_orbit_eV_per_atom": -0.546, "band_gap_with_spin_orbit_eV": 0.0, "states_at_fermi_level_with_spin_orbit_per_eV_per_atom": 0.17, "dimensions_of_bonding": 3, "is_polar": true, "nearest_neighbours_Å": {"In–S": 2.55, "Sn–S": 2.63, "Bi–S": 2.84}, "neighbours": {"Bi": "6 S (3 at 2.84 and 3 at 2.85 Å) [BiS₆ octahedron, angles 80 to 100°]", "In1": "4 S (3 at 2.61 and 1 at 2.82 Å) [InS₄ tetrahedron, angles 102 to 116°]", "In2": "6 S at 2.55 to 2.68 Å [InS₆ octahedron, angles 84 to 95°]", "Sn": "4 S (3 at 2.63 and 1 at 2.96 Å) [SnS₄, with angles of 101 and 117°]", "S1": "4 In (3 at 2.63 and 1 at 2.82 Å)", "S2": "3 In at 2.55 Å and 1 Sn at 2.96 Å", "S3": "3 In (1 at 2.61 and 2 at 2.68 Å) and 1 Bi at 2.84 Å", "S4": "1 Sn at 2.63 Å, 2 In at 2.65 Å and 1 Bi at 2.85 Å"}, "shortest_distances_of_other_pairs_Å": {"In–In": 3.85}, "lowest_mixture_of_other_formulas": [{"formula": "In2S3", "space_group": "I4_1/amd", "share_of_atoms": 0.536, "formation_energy_eV_per_atom": -0.772, "structure_is_from": "the Materials Project"}, {"formula": "Bi3In4S10", "space_group": "P1", "share_of_atoms": 0.304, "formation_energy_eV_per_atom": -0.64, "structure_is_from": "the Materials Project"}, {"formula": "SnS", "space_group": "Pnma", "share_of_atoms": 0.143, "formation_energy_eV_per_atom": -0.522, "structure_is_from": "the Materials Project"}, {"formula": "Bi", "share_of_atoms": 0.018}], "energy_above_that_mixture_meV_per_atom": 109}, "structure": {"cell": {"a": 7.706, "c": 20.819}, "sites": [["Bi", "3a", 0, 0, 0], ["In", "3a", 0, 0, 0.3701], ["In", "9b", 0.1669, 0.8331, 0.8343], ["Sn", "3a", 0, 0, 0.632], ["S", "3a", 0, 0, 0.2348], ["S", "3a", 0, 0, 0.7742], ["S", "9b", 0.1579, 0.8421, 0.0918], ["S", "9b", 0.1752, 0.8248, 0.5743]], "relaxed_in": "r²SCAN+rVV10", "before_relaxation": {"source": "a calculated one from the Alexandria database", "space_group": "R3m", "cell": {"a": 7.887, "c": 20.673}, "sites": [["Bi", "3a", 0, 0, 0], ["In", "3a", 0, 0, 0.3725], ["In", "9b", 0.1665, 0.8335, 0.8345], ["Sn", "3a", 0, 0, 0.6308], ["S", "3a", 0, 0, 0.2361], ["S", "3a", 0, 0, 0.7721], ["S", "9b", 0.1569, 0.8431, 0.0924], ["S", "9b", 0.1777, 0.8223, 0.5751]]}}, "notes_on_the_results": {"notes": ["In a separate calculation of its elastic constants at 0 K, a strain lowered the structure's energy, so it came out mechanically unstable. These values are for it undistorted.", "Through its 6 S, Bi shares edges with 6 In, and corners with 3 In and 3 Sn. Through its 4 S, In1 shares corners with 3 Bi and 9 In (In–S–In 122 to 126°). Through its 6 S, In2 shares edges with 2 Bi and 4 In, and corners with 3 In (In–S–In 122 to 126°) and 3 Sn. Through its 4 S, Sn shares corners with 3 Bi and 9 In.", "The formation energy is relative to rhombohedral Bi, fcc In, grey Sn and orthorhombic S₈.", "No moments survive from a start with parallel spins."], "on_the_method": {"known_error": "On compounds with a large volume per atom in our tests, it missed measured formation enthalpies by 0.06 eV per atom and volumes by 1.7% on average. Its competing phases and elements may have used any of our builds. Put on one zero, their energies agreed within 0.13 meV per atom in nine of ten, but about one magnetic run in fifty ended in another state."}}, "run_times": {"relaxation_and_ground_state": ["The learned potential PET-MAD, first guess at the structure, which DFT may not use (14 atoms): 9 s on 4 vCPUs (AMD EPYC).", "r²SCAN+rVV10 single point, 2 runs (14 atoms): 13 s (98 k-points, light settings) and 20 s (3×3×3 k-mesh, spin-polarised) on 4 vCPUs (AMD EPYC).", "r²SCAN+rVV10 single point, 2 runs (14 atoms): 9 s (98 k-points, spin-polarised, light settings) and 11 s (320 k-points) on 16 vCPUs (AMD EPYC).", "r²SCAN+rVV10 relaxation (14 atoms, 5×5×5 k-mesh, 10 steps): 22 s on 16 vCPUs (AMD EPYC).", "r²SCAN+rVV10 single point with band energies (14 atoms, 5×5×5 k-mesh, bands at 90 k-points): 19 s on 16 vCPUs (AMD EPYC).", "r²SCAN+rVV10 single point with density of states (14 atoms, 4×4×4 k-mesh, 8×8×8 k-mesh for the density of states): 14 s on 16 vCPUs (AMD EPYC).", "r²SCAN+rVV10+SOC single point with density of states (14 atoms, 4×4×4 k-mesh, 8×8×8 k-mesh for the density of states): 36 s on 16 vCPUs (AMD EPYC).", "Together these used 32 vCPU-minutes."]}}